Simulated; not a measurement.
{"formula": "Ta4SiB", "space_group": "P4/mcc", "property": "optical response and colour of a metal", "method": {"name": "r²SCAN", "program": "dft", "known_error": "In our tests on 21 metals, its reflectance near 633 nm missed the measured one by 4 percentage points in the median, but by 19 to 28 in copper, TiN and AuAl₂, and in an earlier test by 38 in VN."}, "notes": ["The spectrum is that of independent particles, without local fields or spin–orbit coupling. The free electrons' damping isn't calculated, but taken as 0.1 eV. The transitions between bands are smeared by 0.1 eV, and their lifetimes, which would smooth peaks and dips, are left out.", "A reflectance is a flat surface's at normal incidence, and the colour is that of its mirror reflection in daylight. They and ε are means over polarisations. The film is free-standing and has that mean ε, and the sunlight is AM1.5G. The sphere is far smaller than the wavelength, and a value for a range is a mean over photon energy.", "The lowest plasmon is taken as the first energy at which ε₁ rises through zero with an ε₂ under 2, or under 5 if that zero is sharp. The strongest peak of energy loss can lie far higher. Over 8 eV ε₁ often grazes zero, so the plasmon can be many eV wide, and another zero could have counted. Its energy hasn't been tested against measurement."], "values": {"unscreened_plasma_energy_of_free_electrons_eV": 3.81, "least_unscreened_plasma_energy_over_polarisations_eV": 3.01, "polarisation_of_plasmon_and_onset": "along c", "lowest_plasmon_eV": 21.94, "interband_onset_eV": null, "reflectance_percent": {"450 nm": 51, "550 nm": 52, "633 nm": 54, "650 nm": 55}, "permittivity_at_633_nm": {"ε1": 6.0, "ε2": 24}, "interband_ε2": {"0.5 eV": 43, "0.75 eV": 38, "1 eV": 31, "1.25 eV": 27, "1.5 eV": 26, "2 eV": 24, "3 eV": 17, "5 eV": 10}, "colour_CIELAB": {"L*": 77, "a*": 1, "b*": 2, "C*": 2}, "sunlight_absorbed_by_an_opaque_piece_percent": 45, "daylight_through_a_10_nm_film_percent": 20, "width_of_hyperbolic_range_eV": 0.0, "absorption_of_a_small_sphere_in_water_um2_per_um3": {"400 to 700 nm": 11, "700 to 1350 nm": 4.4}, "mean_interband_ε2_from_800_to_2500_nm": 32}, "structure": {"cell": {"a": 5.971, "c": 4.973}, "sites": [["Ta", "8m", 0.1802, 0.3517, 0], ["Si", "2a", 0, 0, 0.25], ["B", "2c", 0.5, 0.5, 0.25]], "relaxed_in": "r²SCAN", "starting_structure": "a calculated one, made by putting other elements into a structure from the Materials Project or the Crystallography Open Database and relaxing it with the learned potential PET-OMat"}, "ground_state": {"method": "r²SCAN", "program": "dft", "energy_above_hull_meV_per_atom": 13, "magnetic_order": "none"}, "notes_on_the_results": {"notes": ["The free electrons' plasma energy is 3.81 eV (3.0 across c and 5.0 along c). The plasmon is given for light polarised along c, where the crystal conducts best. That polarisation's ε₁ first rises through zero at 1.01 eV, but with an ε₂ of 30 that is too damped to count as a plasmon. The lowest zero that is sharp, or has little loss, is the plasmon at 21.94 eV.", "For light polarised along c, the ε₂ of the transitions between bands is already over 1 at 0.3 eV, the lowest energy that is looked at, so no onset is given. A clear window, in which it stays under 1 just above the plasmon, is looked for only where the plasmon lies under 5 eV.", "At 633 nm, by axis, ε is 9.8 + 25i across c and −1.6 + 22i along c. Depending on the polarisation, it reflects 53% across c and 57% along c, a contrast of 4 points.", "The absorption of a small sphere of it in water has no strong, clear peak between 0.5 and 5 eV, but rises to 45 μm² per μm³ by 5 eV. The sphere's plasmon needs ε₁ near −3.5 and a small ε₂.", "From 3.87 eV to 4.90 eV, ε₁ is negative for one polarisation and positive for another, and that is the widest of several such stretches. But to count as hyperbolic it has to be larger in size than ε₂ in both, and no such range is 0.05 eV wide. Within that stretch it comes nearest at 4.64 eV, where ε is −1.1 + 11i across c and 1.3 + 11i along c."]}, "run_times": {"this_property": ["r²SCAN single point with independent-particle optics (12 atoms, 300 k-points, 150-point k-mesh for the optics, 155 bands, k·p interpolation between the k-points): 66 s on 4 vCPUs (AMD EPYC)."]}}